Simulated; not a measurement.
{"formula": "HfSnTe4", "space_group": "Cmc2_1", "property": "spin–orbit splittings at the band edges", "method": {"name": "r²SCAN with spin–orbit coupling", "program": "dft", "known_error": "In our tests on 11 semiconductors with no atom heavier than tellurium, r²SCAN's split-off energies were typically 5% under the measured ones (in Carrier and Wei, arXiv:cond-mat/0403409), while its gaps are usually too narrow, and its spin splittings have had only one test against measurement (Sakano et al., arXiv:1205.3005)."}, "notes": ["The bands, and so the gap, were made self-consistent with spin–orbit coupling, with no atom moved.", "Coordinates of k are in the reciprocal axes of the conventional cell.", "The remaining notes are on the crystal's structure and ground state.", "The ground state's two gaps alone don't show whether spin–orbit coupling has inverted the bands."], "caution": "Some of these results are doubtful; see the notes after them.", "values": {"r²SCAN_gap_without_the_coupling_eV": 0.37, "r²SCAN_gap_with_the_coupling_eV": 0.27, "valence_top_at": "near k = (0.03, 0.99, 0)", "conduction_bottom_at": "near k = (0.01, 0.01, 0.48)", "valence_spin_splitting_meV": 68, "valence_spin_splitting_coefficient_α_eV_Å": 0.8, "conduction_spin_splitting_meV": 4}, "structure": {"cell": {"a": 4.059, "b": 16.396, "c": 11.436}, "sites": [["Hf", "4a", 0, 0.1497, 0], ["Sn", "4a", 0, 0.2758, 0.1882], ["Te", "4a", 0, 0.1096, 0.7384], ["Te", "4a", 0, 0.2274, 0.4307], ["Te", "4a", 0, 0.3991, 0.6821], ["Te", "4a", 0, 0.4816, 0.4741]], "relaxed_in": "r²SCAN+rVV10", "starting_structure": "a calculated one from the Alexandria database"}, "ground_state": {"method": "r²SCAN+rVV10", "program": "dft", "energy_above_hull_meV_per_atom": 22, "magnetic_order": "none"}, "notes_on_the_results": {"notes": ["In so narrow a gap the coupling may have inverted the bands, which this calculation doesn't check.", "r²SCAN's gap with the coupling, 0.27 eV, is well under HSE06's with spin–orbit coupling, 0.50, which can make the spin splittings many times too large.", "Without the coupling, the valence edge at the zone-boundary point k = (0, 1, 0) has three levels within 558 meV. With it, the second pair of levels there lies 422 meV lower than the first, and the third 713 meV lower. The closest fit to one threefold level has a split-off energy of 353 meV. That doesn't count as a value, since levels so far apart may be unrelated, and fit by chance.", "Without the coupling, the conduction edge isn't a threefold level that lies clear of the other bands, so it gets no split-off energy.", "Spins at the valence edge: the band's two branches lie 68 meV apart. The edge lies 0.054 Å⁻¹ from the zone-boundary point k = (0, 1, 0), where time reversal makes them meet, and 25 meV higher than the band there. Near that point they part by 2αk, with a linear coefficient α of 0.80 eV Å along [1 0 0], 0.10 along [0 1 0], and next to nothing at right angles to both. The spins keep mostly to one axis, along [0 1 0]. Their component along it makes up 99% of their squared length, with each direction of k weighted by its splitting squared. Rashba's pattern makes up 61% of the spins' squared length, with the same weights.", "Spins at the conduction edge: the band's two branches lie 4.4 meV apart. The edge lies 0.016 Å⁻¹ from the zone-boundary point k = (0, 0, 0.5), where time reversal makes them meet, and 3.3 meV lower than the band there. At that point the level is fourfold, or nearly, so no one linear coefficient describes it. In the directions that were tried, a step of 0.004 Å⁻¹ parts the two levels nearest the gap as an α of up to 0.13 eV Å would, which doesn't count.", "The remaining notes are on the crystal's structure and ground state.", "In r²SCAN+rVV10, a gap as narrow as this crystal's is often half the real one, or less."]}, "run_times": {"this_property": ["r²SCAN single point, 2 runs (12 atoms): 15 s (24 k-points) and 33 s (120 k-points) on 4 vCPUs (AMD EPYC).", "r²SCAN single point with band energies (12 atoms, 81 k-points, bands at 71 k-points): 18 s on 16 vCPUs (AMD EPYC).", "r²SCAN single point with band energies (12 atoms, 81 k-points, bands at 8 k-points): 27 s on 4 vCPUs (AMD EPYC).", "r²SCAN+SOC single point with band energies (12 atoms, 40 k-points, with a search for the band edges over many further k-points): 1.7 min on 16 vCPUs (AMD EPYC).", "Together these used 37 vCPU-minutes."]}}